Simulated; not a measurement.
{"formula": "Mg2Ni2Al", "space_group": "Immm", "property": "optical response and colour of a metal", "method": {"name": "r²SCAN", "program": "dft", "known_error": "In our tests on 21 metals, its reflectance near 633 nm missed the measured one by 4 percentage points in the median, but by 19 to 28 in copper, TiN and AuAl₂, and in an earlier test by 38 in VN."}, "notes": ["The spectrum is that of independent particles, without local fields or spin–orbit coupling. The free electrons' damping isn't calculated, but taken as 0.1 eV. The transitions between bands are smeared by 0.1 eV, and their lifetimes, which would smooth peaks and dips, are left out.", "A reflectance is a flat surface's at normal incidence, and the colour is that of its mirror reflection in daylight. They and ε are means over polarisations. The film is free-standing and has that mean ε, and the sunlight is AM1.5G. The sphere is far smaller than the wavelength, and a value for a range is a mean over photon energy. The dip is the lowest clear local minimum from 390 to 750 nm, and its place is only rough.", "The lowest plasmon is taken as the first energy at which ε₁ rises through zero with an ε₂ under 2, or under 5 if that zero is sharp. The strongest peak of energy loss can lie far higher. Over 8 eV ε₁ often grazes zero, so the plasmon can be many eV wide, and another zero could have counted. Its energy hasn't been tested against measurement."], "structure": {"cell": {"a": 3.836, "b": 5.108, "c": 7.711}, "sites": [["Mg", "4i", 0, 0, 0.3017], ["Ni", "4g", 0, 0.2662, 0], ["Al", "2b", 0, 0.5, 0.5]], "relaxed_in": "r²SCAN", "starting_structure": "a guess, made by putting other elements into a known structure and scaling its cell"}, "values": {"unscreened_plasma_energy_of_free_electrons_eV": 5.96, "least_unscreened_plasma_energy_over_polarisations_eV": 4.57, "polarisation_of_plasmon_and_onset": "along a", "lowest_plasmon_eV": 14.72, "interband_onset_eV": null, "reflectance_percent": {"450 nm": 52, "550 nm": 56, "633 nm": 58, "650 nm": 58}, "permittivity_at_633_nm": {"ε1": -4.6, "ε2": 15}, "dip_in_reflectance": {"wavelength_nm": 400, "reflectance_percent": 48}, "interband_ε2": {"0.5 eV": 90, "0.75 eV": 25, "1 eV": 13, "1.25 eV": 12, "1.5 eV": 15, "2 eV": 15, "3 eV": 12, "5 eV": 4.8}, "plasmonic_quality_−ε1/ε2_at_633_nm": 0.3, "colour_CIELAB": {"L*": 80, "a*": 1, "b*": 4, "C*": 4}, "sunlight_absorbed_by_an_opaque_piece_percent": 36, "daylight_through_a_10_nm_film_percent": 31, "width_of_hyperbolic_range_eV": 0.0, "absorption_of_a_small_sphere_in_water_um2_per_um3": {"400 to 700 nm": 19, "700 to 1350 nm": 6.3}, "mean_interband_ε2_from_800_to_2500_nm": 23}, "ground_state": {"method": "r²SCAN", "program": "dft", "energy_above_hull_meV_per_atom": 90, "magnetic_order": "none"}, "notes_on_the_results": {"notes": ["The free electrons' plasma energy is 5.96 eV (7.3 along a, 4.6 along b and 5.6 along c). The plasmon is given for light polarised along a, where the crystal conducts best. With the transitions between bands, the lowest plasmon lies at 14.72 eV, where that polarisation's ε₁ rises through zero and ε₂, with the free electrons' part, is 0.67.", "Up to 8 eV, the mean ε₂ of the transitions between bands has a local peak of 15 at 1.8 eV. For light polarised along a, the ε₂ of the transitions between bands is already over 1 at 0.3 eV, the lowest energy that is looked at, so no onset is given. A clear window, in which it stays under 1 just above the plasmon, is looked for only where the plasmon lies under 5 eV.", "At 633 nm, by axis, ε is −14 + 12i along a, 1.8 + 16i along b and −1.9 + 18i along c. Depending on the polarisation, it reflects 73% along a, 48% along b and 54% along c, a contrast of 25 points.", "The absorption of a small sphere of it in water has no strong, clear peak between 0.5 and 5 eV, but rises to 108 μm² per μm³ by 5 eV. The sphere's plasmon needs ε₁ near −3.5 and a small ε₂.", "From 1.41 eV to 2.78 eV, ε₁ is negative for one polarisation and positive for another, and that is the widest of several such stretches. But to count as hyperbolic it has to be larger in size than ε₂ in both, and no such range is 0.05 eV wide. Within that stretch it comes nearest at 2.44 eV, where ε is −8.2 + 9.3i along a, 4.9 + 16i along b and −2.7 + 13i along c."]}, "run_times": {"this_property": ["r²SCAN single point with independent-particle optics (5 atoms, 864 k-points, 432-point k-mesh for the optics, 65 bands, k·p interpolation between the k-points): 44 s on 4 vCPUs (AMD EPYC)."]}}